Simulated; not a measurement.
{"material": "amorphous Si₄₀Al₃₆La₂₄ oxide", "family": "silicate glasses and oxynitrides", "design": {"base": "Si", "second": "La", "second_percent": 24, "third": "Al", "third_percent": 36, "fourth": null, "fourth_percent": 0, "nitrogen": 0}, "nominal_atomic_percent": {"Al": 13.33, "La": 8.89, "O": 62.96, "Si": 14.81}, "method": "The learned potential PET-MAD-S 1.6 cooled 6 melts of about 99 atoms (starting temperature 3600 to 4300 K) at 79 to 95 K/ps, with its pressure corrected to DFT's, to 45% of their starting temperature, and then to 300 K in a few ps. r²SCAN+rVV10 then relaxed each glass's atoms and volume at 0 K. Springs kept the hot anions from pairing. So fast a quench leaves more disorder than a real glass has, and the composition may really crystallise or unmix. VASP then calculated the cells in r²SCAN+rVV10 at one k-point, without spin. A cell counts as relaxed if no force is over 0.15 eV/Å. A learned potential proposes how the ions follow a strain or a field, and directions in which it slides are pinned. That can leave one cell's modulus a fifth too high. The moduli are Voigt's averages, an upper bound. Neighbours are counted within 1.32 times the cation's usual distance to its three nearest anions, and their means are over the cations. The mean bond length averages each kind of bond's median. The formation energy is from the elements' crystals and molecules, whose runs had their own cutoff and k-meshes, with no correction. ε∞ and the Born charges are plain r²SCAN's. The spectrum is VASP's r²SCAN+U, with a U of 3 eV on La's 4f shell, in Dudarev's form. It is of independent electrons on a 2×2×2 mesh, with the empty bands raised by HSE06's shift from r²SCAN+U's levels. Tauc's line is fitted where α is 30,000 to 200,000 per cm, and no gap is given where it ends well below the cells' lowest transitions. The index is at 633 nm, from ε∞ in a finite field, with that spectrum's dispersion.", "check_against_measurements": {"summary": "Against measurements on dense films and bulk glasses of oxides and oxynitrides, this method's mean error, and its root-mean-square error in a change, were: density 1% low and 5% (45 cases); Young's modulus 18% low and 21% (29 cases); index 1% high and 3% (34 cases); dielectric constant κ 3% low and 37% (76 cases); Tauc gap 13% low and 23% (31 cases, and 1 with no value). Over amorphous materials of all sorts, they were 1% high and 2% for 50 bond lengths, and 1% high and 13% for 53 coordination numbers. No formation energy or thermal conductivity was compared. Those cases had no U on La, so the Tauc gap and the index with it haven't been compared with measurements.", "properties": {"density": {"bar": "met", "least_change_taken_as_resolved": "12%"}, "Young's modulus": {"bar": "missed, with an error in a change of 21% (23% among films), against a bar of 11% and 64% for predicting no change", "least_change_taken_as_resolved": "26%"}, "refractive index": {"bar": "missed, with an error in a change of 4.1% among films, against a bar of 3.5% and 19% for predicting no change", "least_change_taken_as_resolved": "7%"}, "dielectric constant κ": {"bar": "missed, with an error in a change of 37% (45% among films), against a bar of 15% and 90% for predicting no change", "least_change_taken_as_resolved": "45%"}, "Tauc gap": {"bar": "missed, with an error in a change of 23%, against a bar of 9% and 39% for predicting no change", "least_change_taken_as_resolved": "26%"}, "mean bond length": {"bar": "missed, with an error in a change of 2.7% among films, against a bar of 2% and 22% for predicting no change", "least_change_taken_as_resolved": "4%"}, "mean coordination number": {"bar": "missed, with an error in a change of 13% (15% among films), against a bar of 10% and 69% for predicting no change", "least_change_taken_as_resolved": "17%"}}}, "density_g_per_cm3": {"mean": 3.775, "standard_error": 0.052, "cells": 6}, "youngs_modulus_gpa": {"mean": 81.256, "standard_error": 2.299, "cells": 6}, "refractive_index": {"mean": 1.712, "standard_error": 0.013, "cells": 4}, "static_dielectric_constant": {"mean": 11.006, "standard_error": 0.511, "cells": 4}, "tauc_gap_ev": {"mean": 6.205, "standard_error": 0.086, "cells": 4}, "mean_coordination": {"mean": 4.845, "standard_error": 0.045, "cells": 6}, "mean_bond_length_angstrom": {"mean": 1.993, "standard_error": 0.01, "cells": 6}, "formation_energy_ev_per_atom": {"mean": -3.272, "standard_error": 0.003, "cells": 6}, "reuss_lower_bound_on_youngs_modulus_gpa": 66.038, "neighbours": {"Al": {"O": {"number": 4.253, "median_distance_angstrom": 1.777}}, "La": {"O": {"number": 7.132, "median_distance_angstrom": 2.526}}, "O": {"Al": {"number": 0.898, "median_distance_angstrom": 1.777}, "La": {"number": 1.011, "median_distance_angstrom": 2.526}, "Si": {"number": 0.941, "median_distance_angstrom": 1.628}}, "Si": {"O": {"number": 4.0, "median_distance_angstrom": 1.628}}}, "spectrum": {"note": "Near and below the gap it includes the defect states that so fast a quench leaves.", "photon_energy_ev": [5.2, 5.7, 6.2, 6.7, 7.2, 7.7, 8.2, 8.7, 9.2], "epsilon_2": [0.0, 0.006, 0.034, 0.157, 0.411, 0.931, 1.535, 2.126, 2.5]}, "notes_on_the_results": {"remarks": ["HSE06's highest filled and lowest empty levels at Γ, which may be a defect's, lie 5.23, 5.42, 5.47, 5.62 eV apart in the cells. It puts the six levels on each side of the gap 1.19 eV further apart, on average, than r²SCAN+U does.", "Tauc's line is fitted to the cells' mean r²SCAN+U spectrum of independent electrons, raised by that much, where α is 30,000 to 200,000 cm⁻¹. α first reaches 10,000 cm⁻¹ at 6.35 eV and 100,000 cm⁻¹ at 7.40 eV.", "The cells' own indices are 1.707, 1.699, 1.749, 1.693, and those cells' mean density is 3.795 g/cm³."]}, "run_times": ["melt and quench on the learned potential PET-MAD-S 1.6 (with VASP's single points, to correct its pressure), 6 runs (97 to 100 atoms): 2,957 to 5,355 s each on 4 vCPUs (AMD EPYC, Intel Xeon).", "r²SCAN+rVV10 relaxation in VASP, 6 runs (97 to 100 atoms): 351 to 977 s each on 16 vCPUs (AMD EPYC, Intel Xeon).", "r²SCAN response to a field in VASP, 4 runs (97 to 100 atoms): 1,304 to 2,013 s each on 16 vCPUs (AMD EPYC, Intel Xeon).", "r²SCAN+rVV10 force constants in VASP, 4 runs (97 to 100 atoms): 506 to 671 s each on 16 vCPUs (AMD EPYC, Intel Xeon).", "r²SCAN+rVV10 elastic constants in VASP, 6 runs (97 to 100 atoms): 828 to 1,638 s each on 16 vCPUs (AMD EPYC, Intel Xeon).", "HSE06 levels in VASP, 4 runs (97 to 100 atoms): 129 to 437 s each on 16 vCPUs (AMD EPYC, Intel Xeon).", "r²SCAN+U levels in VASP, 4 runs (97 to 100 atoms): 197 to 290 s each on 4 vCPUs (AMD EPYC, Intel Xeon).", "r²SCAN+U optical spectrum in VASP, 4 runs (97 to 100 atoms): 573 to 858 s each on 16 vCPUs (AMD EPYC, Intel Xeon)."]}